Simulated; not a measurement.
{"formula": "Y3MnAlS7", "space_group": "P6_3", "property": "spontaneous polarisation and its reversal", "method": {"name": "r²SCAN, by the Berry phase along a path from a relaxed non-polar structure, at 0 K", "program": "The DFT code, with our own scripts for that structure, the path, the branch and the barrier", "known_error": "The error of these figures isn't known, since our tests against measurement counted no such run."}, "notes": ["Of six far references that were found, DFT was given only the two that a learned potential, PET-OMat, chose after relaxing each itself. No value here is the potential's.", "References were sought only in the crystal's primitive cell. An antipolar order that needs a larger cell wasn't tried, and could lie far lower, even below the crystal.", "The search can miss a real ferroelectric, as in our tests it did NaNO₂, which reverses by turning its groups.", "The remaining notes are on the crystal's structure and ground state.", "r²SCAN can choose the wrong magnetic order, or give one to a crystal that really has none."], "caution": "Some of these results are doubtful; see the notes after them.", "values": {"spontaneous_polarisation_μC_per_cm2": null, "switching_barrier_upper_bound_meV_per_atom": null, "polar_well_depth_upper_bound_meV_per_atom": null, "ideal_switching_field_upper_bound_MV_per_cm": null}, "structure": {"cell": {"a": 9.683, "c": 6.148}, "sites": [["Y", "6c", 0.1514, 0.3799, 0], ["Mn", "2a", 0, 0, 0.3217], ["Al", "2b", "1/3", "2/3", 0.4241], ["S", "2b", "1/3", "2/3", 0.7875], ["S", "6c", 0.0934, 0.5733, 0.2679], ["S", "6c", 0.1043, 0.2425, 0.5876]], "relaxed_in": "r²SCAN", "starting_structure": "a calculated one from the Materials Project"}, "ground_state": {"method": "r²SCAN", "program": "dft", "energy_above_hull_meV_per_atom": 12, "magnetic_order": "antiferromagnetic"}, "notes_on_the_results": {"notes": ["This run failed a check, so its figures are only in these notes, as calculated, and aren't given as values. The route that was found is so long and so high that it says little of the crystal's own polarisation.", "The polarisation came out as 35.0 μC/cm², along −c. The polarisation is the change from the reference, a non-polar structure halfway to the reversed crystal, on the one branch that the Berry phase follows over 10 points of a path from there to the crystal, which are interpolated and not relaxed. It is the charge that this route carries, and one that moves other atoms, or turns whole molecules, can give another size or the opposite sign.", "Relaxed with its symmetry held, the reference has space group P-1, and came out 212 meV per atom above the crystal.", "With its own axes and origin, it has a = 6.397 Å, b = 9.318 Å, c = 9.536 Å, alpha = 61.57°, beta = 87.87° and gamma = 84.81°, with Y at 2i (0.1774, 0.7962, 0.7919), Y at 2i (0.3025, 0.8165, 0.3978), Y at 2i (0.3041, 0.3728, 0.8098), Mn at 1a (0, 0, 0), Mn at 1d (0.5, 0, 0), Al at 2i (0.2488, 0.4414, 0.2176), S at 1b (0, 0, 0.5), S at 1c (0, 0.5, 0), S at 1e (0.5, 0.5, 0), S at 1h (0.5, 0.5, 0.5), S at 2i (0.0367, 0.6102, 0.6226), S at 2i (0.2137, 0.1135, 0.1169), S at 2i (0.2607, 0.7267, 0.1413), S at 2i (0.2825, 0.1058, 0.7629) and S at 2i (0.4675, 0.2124, 0.3634).", "From the reference to the crystal, the crystal's sites move along the polarisation by Y +0.31, Mn −0.13, Al +0.78, S1 +0.09, S2 +0.20 and S3 −0.23 Å, measured from the mean of the S atoms. The largest shift in any direction is 1.49 Å, of Al.", "Barrier to reversal: 212 meV per atom, since the reference is the top of the path. Another route could be easier.", "Ideal switching field: 113 MV/cm, from the path's steepest slope of the energy against the polarisation, with the whole crystal turning over at once. Real crystals switch at far lower fields, by moving the walls between domains, if they don't break down first.", "The path has a gap at every point that was calculated, and the reference's is 1.03 eV.", "Another reference, in space group P6_3/m, lies 283 meV per atom above the crystal. Its unrelaxed path's barrier is 283 meV per atom. By that route the polarisation would be 24.2 μC/cm² along +c, since other atoms end in other places, and so more or less charge is carried across the crystal.", "The search found only far references, which take a large shear, or a shift of over 1.2 Å for some atom or 0.56 Å as a root mean square. A real crystal may well not switch by so long a route.", "The remaining notes are on the crystal's structure and ground state.", "Without a U, the gap in r²SCAN of a compound with moments on an open d shell can be several times too narrow."]}, "run_times": {"this_property": ["The learned potential PET-OMat, screening of polarisation-switching paths (24 atoms, 6 paths): 56 s on 4 vCPUs (AMD EPYC).", "r²SCAN relaxation, 4 runs (24 atoms, spin-polarised): from 13 s (24 k-points, 2 steps) to 42 s (24 k-points, 11 steps) on 16 vCPUs (AMD EPYC), summing to 1.9 min.", "r²SCAN single point, 2 runs (24 atoms, spin-polarised): 22 s (128 k-points) and 29 s (80 k-points) on 16 vCPUs (AMD EPYC).", "r²SCAN single point with band energies, 4 runs (24 atoms, spin-polarised): from 28 s (80 k-points, bands at 44 k-points) to 47 s (128 k-points, bands at 62 k-points) on 16 vCPUs (AMD EPYC), summing to 2.5 min.", "r²SCAN single point with Berry-phase polarisation, 21 runs (24 atoms, 45 k-points, spin-polarised): 11 to 36 s each on 16 vCPUs, summing to 6.5 min.", "Together these used 3.2 vCPU-hours."]}}